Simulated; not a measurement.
{"formula": "Zr3Pd2N", "space_group": "Cmmm", "property": "Bader charges", "method": {"name": "r²SCAN, with Bader's analysis of the density", "program": "our DFT code", "known_error": "In our tests on over 100 crystals, our DFT code's and VASP's mean charges of an element differed by 0.01 e in the median, and by about 0.3 e at most, in perchlorates, where our DFT code's match a calculation with all the electrons."}, "notes": ["Sites are numbered by element in the order of the structure's list, and are given only where an element's atoms differ by 0.05 e or more.", "A Bader charge is not an oxidation state: in a salt it's usually smaller, and in an alloy it also counts how the atoms share the space.", "Our own script averages the atoms' charges, and gives any maximum of the density on a bond between two like atoms of a non-metal or metalloid to those atoms.", "Electrons between the atoms, as in an electride, count as an atom's unless the density has a maximum there."], "structure": {"cell": {"a": 4.595, "b": 13.205, "c": 3.281}, "sites": [["Zr", "2a", 0, 0, 0], ["Zr", "4j", 0, 0.3785, 0.5], ["Pd", "4i", 0, 0.1968, 0], ["N", "2b", 0.5, 0, 0]], "relaxed_in": "r²SCAN", "starting_structure": "a calculated one from the Alexandria database"}, "values": {"mean_charges_e": {"Zr": 1.48, "Pd": -1.25, "N": -1.95}, "charges_of_unlike_sites_e": {"Zr1": 1.1, "Zr2": 1.68}, "mean_basin_volumes_Å3": {"Zr": 14.8, "Pd": 21.4, "N": 12.4}}, "ground_state": {"method": "r²SCAN", "program": "our DFT code", "energy_above_hull_meV_per_atom": 93, "magnetic_order": "none"}, "run_times": {"this_property": ["Our DFT code, r²SCAN single point with Bader charges (6 atoms, 864 k-points): 20 s on 4 vCPUs (AMD EPYC)."]}}